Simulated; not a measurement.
{"formula": "Mn3O2F4", "space_group": "P4_2/mnm", "property": "electronic permittivity and Born charges", "method": {"name": "HSE06 perturbation theory, with the ions held, on the structure from r²SCAN+U (U = 1.7 eV on Mn), in its magnetic order and averaged over that order's domains", "program": "dft", "known_error": "In our tests of HSE06 on 15 magnetic insulators, beside four in which it gave no value or didn't finish, the electronic permittivity was typically 6% from the measured one, and no crystal's mean error was much over 10%, except in two compounds of Eu, whose values were 20 and 51% too high."}, "notes": ["The indices and the reflectance, at normal incidence, hold well below the gap and above the vibrations, and the polarisability is by Clausius and Mossotti's relation. A single permittivity is a mean over directions, and the single index and the reflectance follow from the mean electronic permittivity. The principal indices are listed lowest first, and the birefringence is their spread.", "Tensors have x along a and y in the plane of a and b, and a Born tensor is that of the atom at its site's listed position, with a row for each direction of the field. An element's sites are numbered in the structure's order.", "The structure's stability wasn't tested in HSE06.", "The remaining notes are on the crystal's structure and ground state.", "In our tests on five chlorides and bromides, the gap in r²SCAN with a U was up to 1.5 eV too narrow. We have tested no fluoride, whose gap may be several eV too narrow.", "r²SCAN+U can choose the wrong magnetic order, or give one to a crystal that really has none."], "caution": "The crystal's structure or ground state is in some doubt; see the notes after the results.", "structure": {"cell": {"a": 4.809, "c": 9.223}, "sites": [["Mn", "2a", 0, 0, 0], ["Mn", "4e", 0, 0, 0.3504], ["O", "4f", 0.3162, 0.3162, 0], ["F", "8j", 0.3139, 0.3139, 0.3127]], "relaxed_in": "r²SCAN+U (U = 1.7 eV on Mn)", "starting_structure": "a calculated one from the Materials Project"}, "values": {"electronic_permittivity": 3.24, "refractive_index": 1.8, "principal_refractive_indices": [1.743, 1.743, 1.913], "birefringence": 0.171, "reflectance_below_the_gap": 0.082, "electronic_polarisability_Å3_per_formula_unit": 10.9, "electronic_permittivity_tensor": [[3.04, 0, 0], [0, 3.04, 0], [0, 0, 3.66]], "born_charges_e": [{"site": "Mn1", "mean": 2.58, "tensor": [[2.47, 0.5, 0], [0.5, 2.47, 0], [0, 0, 2.8]]}, {"site": "Mn2", "mean": 2.92, "tensor": [[2.46, 0.17, 0], [0.17, 2.46, 0], [0, 0, 3.83]]}, {"site": "O", "mean": -1.56, "tensor": [[-1.46, -0.52, 0], [-0.52, -1.46, 0], [0, 0, -1.78]]}, {"site": "F", "mean": -1.32, "tensor": [[-1.12, -0.43, 0.26], [-0.43, -1.12, 0.26], [0.39, 0.39, -1.72]]}]}, "ground_state": {"method": "r²SCAN+U", "program": "dft", "energy_above_hull_meV_per_atom": 30, "magnetic_order": "antiferromagnetic"}, "notes_on_the_results": {"notes": ["The remaining notes are on the crystal's structure and ground state.", "In its magnetic order, a distortion shifts atoms by up to 0.02 Å, which is averaged out in the structure that is given."]}, "run_times": {"this_property": ["HSE06 single point (36 atoms, 12 k-points, spin-polarised): 6.9 min on 16 vCPUs (AMD EPYC).", "HSE06 DFPT permittivity and Born charges with their ground state (36 atoms, 12 k-points, further k-points of its own for the field's response, spin-polarised): 8.3 min on 32 vCPUs (AMD EPYC).", "Together these used 6.3 vCPU-hours."]}}